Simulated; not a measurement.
{"material": "GaN with Li on 12.5% of the cation sites and P on 12.5% of the cation sites, stress-free", "series": ["GaN with 6 Li on cation sites and 6 X on cation sites, in a cell of 48 formula units, stress-free: the element X changes", "GaN with n Li on cation sites and n P on cation sites, in a cell of 48 formula units, stress-free: the number n changes"], "method": "Plane-wave PAW DFT in our DFT code, with static nuclei, in a neutral periodic cell of 48 formula units, Ga36Li6P6N48. Structures were searched with the learned potential PET-MAD, which also proposed the steps, and relaxed on r²SCAN+rVV10's forces at the k-point (¼, ¼, ¼). Values in r²SCAN, PBEsol and LDA are each relaxed again in that functional, on its own lattice, and HSE06's are single points on the r²SCAN+rVV10 structures. Energies, gaps and charges are taken on four k-points that include Γ, after a search for lower electronic states, which also tries spin in the main method, and in the others if the gap is narrow. A gap is between the last filled and the first empty level there, a defect's included. The smooth cutoff is centred at 570 eV, or 510 eV in HSE06. The cell's size and c/a are free, and it keeps its hexagonal shape. The cations are in one fixed quasi-random arrangement. Coordinations are Hoppe's effective ones, with their weighted bond lengths. The dopants' and vacancies' sites aren't searched again in the reversed state, so it can differ in energy. Uniform reversal is a climbing elastic band on which the columns of atoms along c are held in step. The atoms are otherwise free. A barrier is its top over the starting state. That top wasn't tested for a second unstable direction, so a lower way may lie beside it. The polarisation is half the charge that a reversal moves along c, by Berry phases. Those phases, and the images' and the reversed state's energies, are at (¼, ¼, ¼). The steepest slope is the field along c at which the band's own path would run downhill throughout. Nothing is relaxed in a field, so it only estimates the intrinsic coercive field. Real films switch by nuclei and moving walls, at lower fields. The free path holds no atoms, and its barrier depends on the cell's size. It was searched with PET-MAD, on which its way between the saddles rests. The other methods have only the saddle that is highest in the main one.", "known_errors": ["The checks against measurements give mean differences, for r²SCAN+rVV10 unless another method is named. Our marks were set beforehand. A value's is in brackets, and changes between compositions or stresses have to be within 50% of their size, with 80% going the right way.", "The polarisation, against the remanent one of AlScN, AlBN, AlYN, AlGdN, GaScN and ZnMgO films: 7% off on 15 values (mark 10%); the changes are 37% off; 6 of 6 go the right way. This met our marks.", "The steepest slope of a uniform reversal's energy against its polarisation, in stress-free cells, against alloy films' coercive fields: 4.0 times as large on 9 values (mark 50%). This missed our marks. In clamped AlScN it's 6 times. Films switch by nuclei and moving walls.", "That slope's relative changes, against those of coercive fields: the changes are 39% off; 12 of 14 go the right way. This met our marks.", "Barriers have no measured values. Other dopants weren't checked, nor the effects of vacancies.", "VASP's r²SCAN+rVV10 differs by 1% on 6 barriers (of 228 meV per formula unit on average).", "In undoped crystals, on 24 barriers (of 409 meV per formula unit on average), the differences from the RPA are 3% for r²SCAN+rVV10, 4% for r²SCAN, 8% for PBEsol, 4% for LDA and 2% for HSE06.", "The free path is searched twice, the second time harder, and the lower sound one is kept. ", "Our DFT code warns that the Berry phases' mesh is coarse, but 2×2×4 k-points changed 7 polarisations by 0.2% at most.", "Another quasi-random arrangement of the dopants changed 12 uniform barriers by 4% on average, and 19 meV per formula unit at most."], "starting_state": {"r²SCAN+rVV10": {"a_A": 3.151, "c_A": 5.151, "c_over_a": 1.635, "mean_u": 0.3832, "least_and_most_buckling_of_a_column_A": [-0.06, 0.86], "volume_per_cation_site_A3": 22.14, "by_element": {"Ga": {"coordination": 3.8, "bond_A": 1.93, "bader_charge_e": 1.66}, "P": {"coordination": 3.7, "bond_A": 1.678, "bader_charge_e": 3.25}, "Li": {"coordination": 3.6, "bond_A": 1.997, "bader_charge_e": 0.88}, "N": {"coordination": 3.4, "bond_A": 1.868, "bader_charge_e": -1.76}}}, "gap_eV": {"r²SCAN+rVV10": 1.43, "HSE06": 2.31}}, "uniform_reversal": {"by the layered hexagonal structure": {"motion": "Each buckled layer flattens, and buckles the other way.", "barrier_meV_per_formula_unit": {"r²SCAN+rVV10": 357.7, "r²SCAN": 363.9, "PBEsol": 335.2, "LDA": 341.7, "HSE06": 368.8}, "no_polarisation": {"r²SCAN+rVV10": "The gap falls under 0.15 eV on this route.", "r²SCAN": "The gap falls under 0.15 eV on this route.", "PBEsol": "The gap falls under 0.15 eV on this route.", "LDA": "The gap falls under 0.15 eV on this route."}, "reversed_state's_energy_meV_per_formula_unit": {"r²SCAN+rVV10": 41.3, "r²SCAN": 18.2, "PBEsol": 21.0, "LDA": 46.9}, "r²SCAN+rVV10": {"images": {"energy_meV_per_formula_unit": [0.0, 17.1, 40.2, 71.4, 148.2, 246.5, 328.2, 357.3, 332.5, 260.4, 160.5, 77.7, 32.9, 34.4, 41.3], "largest_force_left_eV_per_A": 0.08}}, "top": {"r²SCAN+rVV10": {"a_A": 3.272, "c_A": 4.611, "c_over_a": 1.409, "mean_u": 0.4981, "least_and_most_buckling_of_a_column_A": [-0.26, 0.08], "volume_per_cation_site_A3": 21.37, "by_element": {"Ga": {"coordination": 3.6, "bond_A": 1.936, "bader_charge_e": 1.69}, "P": {"coordination": 3.8, "bond_A": 1.696, "bader_charge_e": 3.35}, "Li": {"coordination": 3.8, "bond_A": 2.023, "bader_charge_e": 0.88}, "N": {"coordination": 3.4, "bond_A": 1.876, "bader_charge_e": -1.79}}}, "gap_eV": {"r²SCAN+rVV10": 0.85, "HSE06": 1.67}}}}, "lowest_free_path_found": {"search": "PET-MAD relaxed 10 paths, towards 1 reversed state. The one that was kept, by its r²SCAN+rVV10 top, began as the route by the layered hexagonal structure, taken as a moving front. It has 17 high summits in PET-MAD, of which r²SCAN+rVV10 refined 1.", "barrier_meV_per_formula_unit": {"r²SCAN+rVV10": 85.8, "r²SCAN": 82.9, "PBEsol": 86.2, "LDA": 89.6, "HSE06": 86.8}, "PET-MAD": {"deepest_well_on_the_way_under_both_polar_states_meV_per_formula_unit": 11}, "r²SCAN+rVV10": {"barrier_eV_per_cell": 4.12, "barrier_over_the_lowest_uniform_one": 0.24, "columns_at_the_top": {"under a fifth of the way": 17, "on their way": 2, "over four fifths of the way": 5}}, "top": {"r²SCAN+rVV10": {"a_A": 3.165, "c_A": 5.168, "c_over_a": 1.633, "mean_u": 0.4339, "least_and_most_buckling_of_a_column_A": [-0.66, 0.81], "volume_per_cation_site_A3": 22.42, "by_element": {"Ga": {"coordination": 3.7, "bond_A": 1.921, "bader_charge_e": 1.66}, "P": {"coordination": 3.7, "bond_A": 1.661, "bader_charge_e": 3.44}, "Li": {"coordination": 3.6, "bond_A": 2.007, "bader_charge_e": 0.88}, "N": {"coordination": 3.2, "bond_A": 1.848, "bader_charge_e": -1.79}}}, "gap_eV": {"r²SCAN+rVV10": 0.6, "HSE06": 1.43}}}, "changes": {"from": "GaN, stress-free", "the barrier to uniform reversal by the layered hexagonal structure, in meV per formula unit": {"r²SCAN+rVV10": -132.5, "r²SCAN": -131.5, "PBEsol": -132.9, "LDA": -145.3, "HSE06": -120.9, "methods_agree_on_the_sign": "yes"}, "the barrier on the lowest free path found, in meV per formula unit": {"r²SCAN+rVV10": -40.4, "r²SCAN": -37.1, "PBEsol": -32.3, "LDA": -37.0, "HSE06": -29.6, "methods_agree_on_the_sign": "yes"}}, "r²SCAN+rVV10_structure_at_the_top_by_the_layered_hexagonal_structure": {"cell_A": [[9.815, 0.0, 0.0], [0.0, 11.333, 0.0], [0.0, 0.0, 9.222]], "fractional_positions": {"Ga": "0.0122 0.9881 0.9838; 0.1812 0.2439 0.9574; 0.0108 0.1641 0.2191; 0.1684 0.4150 0.2114; 0.0001 0.9918 0.4665; 0.1722 0.2467 0.4892; 0.9986 0.1612 0.7287; 0.1519 0.4094 0.7282; 0.0027 0.5022 0.9705; 0.0114 0.6659 0.2330; 0.1856 0.9096 0.2487; 0.0034 0.5010 0.4710; 0.1751 0.7410 0.5208; 0.9885 0.6676 0.7182; 0.1773 0.9258 0.7090; 0.3396 0.1729 0.2487; 0.4880 0.4214 0.2235; 0.4872 0.2585 0.5269; 0.3347 0.4941 0.9100; 0.5037 0.7547 0.9486; 0.4980 0.9380 0.2070; 0.4910 0.7441 0.4690; 0.4970 0.9233 0.7340; 0.8302 0.2522 0.9743; 0.6535 0.1852 0.2220; 0.6586 0.0004 0.4639; 0.8300 0.2451 0.4723; 0.6665 0.1630 0.7267; 0.8314 0.4138 0.7164; 0.6630 0.4934 0.9469; 0.8300 0.7515 0.9885; 0.8238 0.9309 0.2022; 0.6565 0.5005 0.4903; 0.8277 0.7554 0.4557; 0.6691 0.6739 0.7199; 0.8285 0.9220 0.7452", "P": "0.1633 0.7496 0.9443; 0.4956 0.2593 0.9238; 0.3348 0.6502 0.1809; 0.3283 0.5059 0.5199; 0.8314 0.4202 0.2272; 0.6600 0.6505 0.2172", "Li": "0.3457 0.0037 0.9603; 0.3415 0.9996 0.4497; 0.3320 0.1566 0.7041; 0.5022 0.4260 0.7141; 0.3368 0.6720 0.7518; 0.6585 0.0107 0.9810", "N": "0.0085 0.9902 0.2176; 0.1699 0.2548 0.2191; 0.9988 0.1656 0.4555; 0.1856 0.4320 0.4684; 0.0006 0.9971 0.7261; 0.1568 0.2483 0.7205; 0.0022 0.1629 0.9857; 0.1670 0.4187 0.9632; 0.9839 0.4921 0.2250; 0.1998 0.7315 0.2042; 0.0010 0.6689 0.4566; 0.1638 0.9004 0.4720; 0.9913 0.5020 0.7116; 0.1556 0.7462 0.7430; 0.0190 0.6715 0.9865; 0.1650 0.8841 0.9766; 0.3269 0.0115 0.2209; 0.4946 0.2646 0.2080; 0.3372 0.1746 0.4695; 0.4725 0.4363 0.4731; 0.3360 0.9960 0.7465; 0.5105 0.2597 0.7361; 0.3605 0.1935 0.9692; 0.4964 0.4116 0.9654; 0.3236 0.5131 0.2216; 0.4919 0.6895 0.2198; 0.3290 0.6451 0.4746; 0.5062 0.9001 0.4278; 0.3160 0.4975 0.7052; 0.5073 0.7513 0.7272; 0.3156 0.6642 0.9737; 0.5112 0.9041 0.0059; 0.6711 0.0239 0.2365; 0.8295 0.2748 0.2140; 0.6568 0.1791 0.4800; 0.8295 0.4184 0.4381; 0.6654 0.9991 0.7026; 0.8357 0.2516 0.7258; 0.6454 0.1948 0.9638; 0.8346 0.4245 0.9980; 0.6788 0.4981 0.2211; 0.8107 0.7334 0.2116; 0.6643 0.6607 0.4240; 0.8308 0.9167 0.4601; 0.6761 0.5084 0.7119; 0.8310 0.7531 0.7258; 0.6621 0.6551 0.0066; 0.8370 0.9156 0.9797"}}, "run_times": ["one route's r²SCAN+rVV10 relaxations and elastic bands in our DFT code, with starts and steps from PET-MAD (96 atoms): 1,624 s on 8 vCPUs (AMD EPYC 9755).", "a search for paths with PET-MAD, and its r²SCAN+rVV10 saddles in our DFT code, 2 runs (96 atoms): 2,233 to 4,571 s each on 16 vCPUs (Intel Xeon 6975P-C).", "r²SCAN+rVV10 single points in our DFT code, with a search for lower electronic states and Bader charges (96 atoms): 719 s on 8 vCPUs (AMD EPYC 9755).", "the phases, bands and saddle relaxed again in r²SCAN, in our DFT code, with steps from PET-MAD (96 atoms): 4,585 s on 8 vCPUs (AMD EPYC 9755).", "r²SCAN single points in our DFT code, with a search for lower electronic states (96 atoms): 297 s on 8 vCPUs (AMD EPYC 9755).", "the phases, bands and saddle relaxed again in PBEsol, in our DFT code, with steps from PET-MAD (96 atoms): 2,259 s on 8 vCPUs (AMD EPYC 9755).", "PBEsol single points in our DFT code, with a search for lower electronic states (96 atoms): 432 s on 8 vCPUs (AMD EPYC 9755).", "the phases, bands and saddle relaxed again in LDA, in our DFT code, with steps from PET-MAD (96 atoms): 710 s on 8 vCPUs (AMD EPYC 9755).", "LDA single points in our DFT code, with a search for lower electronic states (96 atoms): 353 s on 8 vCPUs (AMD EPYC 9755).", "HSE06 single points in our DFT code, with a search for lower electronic states (96 atoms): 101 s on one H100.", "r²SCAN+rVV10 single points in our DFT code, with a search for lower electronic states and Berry phases (96 atoms): 2,419 s on 8 vCPUs (AMD EPYC 9755).", "r²SCAN single points in our DFT code, with a search for lower electronic states and Berry phases (96 atoms): 924 s on 8 vCPUs (AMD EPYC 9755).", "PBEsol single points in our DFT code, with a search for lower electronic states and Berry phases (96 atoms): 712 s on 8 vCPUs (AMD EPYC 9755).", "LDA single points in our DFT code, with a search for lower electronic states and Berry phases (96 atoms): 939 s on 8 vCPUs (AMD EPYC 9755)."]}